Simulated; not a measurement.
{"material": "amorphous SiO₂/largely crystalline HfO₂ with an oxide layer of 75% Nb and 25% Th", "family": "dipole layers between amorphous silica and largely crystalline hafnia", "design": {"dopant": "Nb", "codopant": "Th", "share": 25}, "added_cations_1e14_per_cm2": {"Nb": 5.44, "Th": 1.81}, "method": "Learned potentials made this structure. NEP89 quenched the two films, and PET-MAD relaxed them, and then, with every mass set to 25 u, melted the middle of the stack at 5000 K, held it at 3200 K for 4.5 ps, cooled it to 1400 K in 9 ps and then to 100 K, and relaxed it. r²SCAN at 500 eV (PAW, Γ point, dipole correction) then relaxed it for up to 12 steps, towards 0.12 eV/Å. Atoms tagged 0 stayed where the potentials put them, and those tagged 2 moved as one body. The undoped stacks' and crystalline oxides' values were calculated beforehand in the DFT code, with the same PAW files. A threshold shift is the vacuum step of a blank, which is the same stack with a layer of HfO₂, less this stack's.", "check_against_measurements": "This method missed its check: for six elements, differences between mean shifts were 0.32 V off, where 0.25 was allowed and predicting no change gives 0.44. That supports a large change's direction, and not its size. The other quantities are unchecked. No measured shift was compared for Nb. No measured shift was compared for Th.", "limits": "There is no silicon channel, gate metal or fixed charge, and the layer was put at the interface by hand. The potentials have no explicit long-range electrostatics. PET-MAD's energies favour large dipoles more than r²SCAN's do, so it probably exaggerates differences between layers. The slab's free faces can set its gap. The melt's height is fixed by an assumed volume for each oxide, which the added thickness mostly repeats.", "note": "This is one small glass. Its step scatters from glass to glass by 0.6 to 1.2 V, depending on the layer, so only the mean of many is a prediction. A state's shares are as the DFT code divides it among the atoms, and another division would give other shares.", "zero_of_the_shifts": "The blank only adds HfO₂ to HfO₂, which should shift nothing, yet its vacuum step lies 0.26 ± 0.05 V from that of the stack with no layer, for an unknown cause. So the zero of these shifts is unsure by about that much, and those from the blank were mostly more negative than the measured ones. This layer's mean shift is negative from the blank and positive from the stack with no layer, so the calculation doesn't show which way it moves a threshold.", "threshold_shift_of_all_cells_V": {"mean": -0.131, "standard_error": 0.058, "cells": 126, "mean_from_the_stack_with_no_layer": 0.15}, "r2SCAN": {"vacuum_step_hafnia_less_silica_eV": -0.651, "slab_gap_eV": 3.35, "highest_filled_state_shares": {"O": 0.95, "Si": 0.0, "Hf": 0.05, "Th": 0.0, "Nb": 0.0}, "lowest_empty_state_shares": {"O": 0.33, "Si": 0.0, "Hf": 0.03, "Th": 0.02, "Nb": 0.61}, "threshold_shift_V": -0.938, "largest_force_left_eV_per_angstrom": 0.056, "dopants": {"Nb": {"effective_coordination_number": 4.48, "oxygen_bond_angstrom": 1.918, "share_of_its_oxygens_on_Si": 0.11, "share_of_its_oxygens_on_Hf": 0.59}, "Th": {"effective_coordination_number": 5.01, "oxygen_bond_angstrom": 2.319, "share_of_its_oxygens_on_Si": 0.17, "share_of_its_oxygens_on_Hf": 0.42}}, "Si_O_Si_bridges": 46, "oxygens_on_one_Si": 4, "O_O_bonds": 0}, "structure_from_the_learned_potentials": {"cell_angstrom": [10.5, 10.5, 30.0], "elements": "O Si O O Si O O O O O O O Si Si O O Si Si O O Si O O O O O O Si Si O Si Si O Si Si Si O Si O O O Si Si O O O O O Si Si O O Si Si O O O O O O Si O O O O Si O O O O Si O O O O Hf O O Hf O O O O O O O Hf O O O O O O Hf O O O O Hf O O O Hf Hf O O Hf Hf O O O O O O O O Hf O Hf O Hf Hf O Hf O Hf O Hf O Hf Hf O Hf O O Hf O Hf Hf O O Hf O Hf O O O O O O Th Nb O O O Nb O O O Nb Nb O O O O Th O Nb Nb O O", "tags": "111010100010011100000100100111111011000101011111000100100001010010110010122222112211112221212122112212111122211111121222122221212111212122211211111111111111111111111111111", "positions_angstrom": [[4.0, 4.419, 10.566], [1.992, 7.639, 12.062], [0.402, 1.779, 11.529], [10.174, 3.996, 5.361], [7.249, 1.578, 11.728], [6.128, 1.006, 5.838], [6.463, 0.181, 11.842], [4.032, 7.667, 8.462], [0.287, 7.834, 7.676], [8.171, 8.088, 8.026], [4.24, 10.205, 12.932], [9.475, 1.37, 5.752], [5.433, 10.312, 6.733], [3.764, 3.241, 9.416], [9.715, 8.646, 10.024], [9.922, 9.834, 12.36], [9.619, 8.668, 8.426], [2.504, 10.096, 6.994], [2.319, 4.42, 5.739], [2.261, 8.677, 6.192], [0.765, 8.012, 6.132], [6.572, 5.623, 12.458], [1.303, 0.606, 6.621], [10.314, 9.224, 5.521], [8.342, 7.684, 12.136], [5.412, 8.695, 6.415], [7.575, 3.194, 5.662], [3.198, 4.757, 11.93], [5.226, 9.635, 11.815], [4.888, 2.043, 9.631], [6.902, 7.052, 11.719], [10.061, 0.951, 12.66], [10.391, 3.943, 9.897], [4.936, 7.294, 7.158], [5.984, 4.162, 12.968], [1.038, 3.072, 10.722], [6.409, 2.52, 7.965], [6.594, 1.3, 9.026], [6.242, 6.45, 7.605], [2.253, 2.615, 9.727], [8.523, 5.543, 8.584], [9.704, 8.394, 11.618], [10.264, 0.127, 6.406], [7.705, 1.487, 10.129], [1.784, 3.967, 11.882], [2.187, 8.682, 13.261], [5.775, 8.133, 12.165], [6.904, 6.896, 10.109], [9.132, 2.937, 6.069], [0.816, 5.0, 5.993], [6.099, 10.469, 8.216], [2.414, 8.125, 10.57], [6.217, 2.586, 6.34], [9.75, 4.507, 8.458], [2.855, 6.288, 12.325], [9.269, 3.171, 7.673], [0.504, 5.069, 7.591], [4.152, 6.164, 6.281], [0.719, 6.55, 5.428], [4.567, 9.538, 10.336], [3.755, 4.588, 6.512], [4.324, 4.403, 13.105], [2.544, 9.824, 8.586], [3.454, 4.271, 8.076], [0.391, 7.371, 11.991], [7.463, 6.754, 8.598], [6.421, 2.938, 12.003], [8.559, 1.58, 12.635], [3.888, 0.28, 6.592], [4.923, 3.544, 6.013], [3.406, 8.78, 9.489], [9.679, 10.195, 7.868], [1.107, 2.01, 19.476], [2.792, 2.441, 22.619], [0.066, 2.432, 22.814], [4.196, 7.682, 23.11], [2.824, 0.684, 24.57], [8.076, 0.684, 24.571], [0.105, 3.825, 19.33], [3.265, 3.538, 18.568], [0.06, 5.929, 22.818], [8.07, 4.183, 24.585], [3.995, 4.292, 20.974], [5.161, 2.334, 19.804], [0.017, 6.593, 15.398], [1.904, 2.449, 16.178], [9.443, 4.179, 23.11], [2.82, 4.181, 24.58], [0.385, 0.678, 24.629], [4.409, 8.034, 14.908], [2.783, 5.927, 22.622], [3.909, 6.077, 18.977], [8.033, 5.927, 22.624], [7.824, 5.982, 20.536], [8.042, 2.443, 22.624], [0.066, 9.427, 22.811], [6.718, 0.689, 20.426], [3.993, 7.662, 20.993], [1.533, 2.432, 24.202], [8.072, 7.68, 24.575], [9.198, 4.305, 20.788], [5.631, 7.687, 24.639], [5.212, 7.679, 19.308], [10.179, 0.608, 19.029], [1.522, 4.079, 20.755], [6.463, 6.014, 18.971], [4.196, 4.183, 23.109], [6.784, 2.435, 24.206], [5.312, 9.432, 22.818], [8.587, 2.408, 15.99], [9.218, 0.552, 20.948], [2.668, 5.757, 16.138], [1.06, 9.701, 19.561], [6.611, 4.324, 20.83], [0.921, 5.81, 18.994], [0.381, 7.68, 24.634], [5.145, 4.326, 19.202], [5.636, 0.683, 24.632], [9.448, 7.678, 23.107], [5.629, 4.183, 24.638], [7.824, 9.439, 20.499], [4.202, 0.685, 23.106], [2.82, 7.68, 24.577], [6.78, 5.932, 24.21], [5.317, 2.436, 22.817], [7.565, 2.594, 20.411], [5.309, 5.935, 22.823], [2.72, 9.298, 20.555], [2.79, 9.431, 22.621], [2.53, 5.826, 20.481], [0.028, 7.799, 19.402], [3.388, 1.067, 18.354], [1.532, 9.428, 24.202], [9.215, 7.632, 21.001], [8.042, 9.43, 22.622], [2.951, 2.498, 20.301], [0.378, 4.179, 24.636], [9.453, 0.68, 23.104], [6.782, 9.432, 24.204], [3.691, 0.596, 20.936], [1.503, 7.57, 20.765], [1.528, 5.927, 24.206], [8.87, 6.483, 18.68], [6.852, 3.131, 16.493], [0.051, 0.97, 14.224], [3.951, 0.752, 15.509], [6.67, 7.714, 20.779], [5.666, 7.303, 17.084], [6.433, 9.369, 18.858], [6.331, 3.89, 14.498], [10.352, 9.15, 15.728], [7.534, 6.81, 17.271], [0.695, 7.812, 17.461], [5.816, 1.34, 17.377], [3.998, 9.301, 18.983], [10.45, 2.544, 15.595], [10.293, 0.442, 17.008], [0.122, 4.148, 17.195], [4.782, 3.745, 16.584], [3.571, 2.127, 16.826], [5.259, 0.494, 18.974], [9.112, 9.294, 18.95], [9.1, 2.374, 19.061], [6.944, 3.517, 18.418], [7.225, 5.285, 16.304], [4.753, 5.876, 15.499], [1.978, 9.491, 15.72], [3.44, 9.549, 14.579], [0.92, 5.931, 16.784], [8.329, 8.134, 16.282], [0.005, 3.727, 14.372]]}, "structure_after_r2SCAN": {"cell_angstrom": [10.5, 10.5, 30.0], "elements": "O Si O O Si O O O O O O O Si Si O O Si Si O O Si O O O O O O Si Si O Si Si O Si Si Si O Si O O O Si Si O O O O O Si Si O O Si Si O O O O O O Si O O O O Si O O O O Si O O O O Hf O O Hf O O O O O O O Hf O O O O O O Hf O O O O Hf O O O Hf Hf O O Hf Hf O O O O O O O O Hf O Hf O Hf Hf O Hf O Hf O Hf O Hf Hf O Hf O O Hf O Hf Hf O O Hf O Hf O O O O O O Th Nb O O O Nb O O O Nb Nb O O O O Th O Nb Nb O O", "tags": "111010100010011100000100100111111011000101011111000100100001010010110010122222112211112221212122112212111122211111121222122221212111212122211211111111111111111111111111111", "positions_angstrom": [[4.049, 4.435, 10.519], [2.046, 7.662, 12.145], [0.442, 1.756, 11.39], [10.174, 3.996, 5.361], [7.311, 1.558, 11.7], [6.128, 1.006, 5.838], [6.436, 0.233, 11.92], [4.032, 7.667, 8.462], [0.287, 7.834, 7.676], [8.171, 8.088, 8.026], [4.068, 10.142, 12.691], [9.475, 1.37, 5.752], [5.433, 10.312, 6.733], [3.796, 3.24, 9.399], [9.745, 8.59, 10.007], [9.976, 9.797, 12.276], [9.619, 8.668, 8.426], [2.504, 10.096, 6.994], [2.319, 4.42, 5.739], [2.261, 8.677, 6.192], [0.765, 8.012, 6.132], [6.565, 5.662, 12.468], [1.303, 0.606, 6.621], [10.314, 9.224, 5.521], [8.389, 7.642, 12.112], [5.412, 8.695, 6.415], [7.575, 3.194, 5.662], [3.242, 4.768, 11.884], [5.239, 9.651, 11.735], [4.916, 2.031, 9.63], [6.927, 7.068, 11.702], [10.152, 0.92, 12.536], [10.403, 3.958, 9.881], [4.936, 7.294, 7.158], [6.03, 4.134, 12.847], [1.075, 3.084, 10.662], [6.409, 2.52, 7.965], [6.594, 1.3, 9.026], [6.242, 6.45, 7.605], [2.288, 2.619, 9.676], [8.523, 5.543, 8.584], [9.754, 8.339, 11.59], [10.264, 0.127, 6.406], [7.735, 1.383, 10.104], [1.827, 3.992, 11.801], [2.112, 8.6, 13.464], [5.828, 8.174, 12.128], [6.901, 6.886, 10.102], [9.132, 2.937, 6.069], [0.816, 5.0, 5.993], [6.099, 10.469, 8.216], [2.52, 8.259, 10.698], [6.217, 2.586, 6.34], [9.75, 4.507, 8.458], [2.935, 6.303, 12.3], [9.269, 3.171, 7.673], [0.504, 5.069, 7.591], [4.152, 6.164, 6.281], [0.719, 6.55, 5.428], [4.702, 9.54, 10.214], [3.755, 4.588, 6.512], [4.382, 4.347, 13.017], [2.544, 9.824, 8.586], [3.454, 4.271, 8.076], [0.456, 7.343, 11.968], [7.463, 6.754, 8.598], [6.539, 2.973, 11.847], [8.638, 1.529, 12.584], [3.888, 0.28, 6.592], [4.923, 3.544, 6.013], [3.443, 8.805, 9.494], [9.679, 10.195, 7.868], [1.479, 1.944, 19.202], [3.176, 2.407, 22.242], [0.45, 2.398, 22.437], [4.58, 7.648, 22.732], [3.208, 0.65, 24.193], [8.46, 0.65, 24.194], [0.496, 3.766, 19.027], [3.474, 3.547, 18.259], [0.444, 5.895, 22.441], [8.454, 4.149, 24.208], [4.363, 4.29, 20.594], [5.469, 2.344, 19.422], [0.268, 6.449, 15.053], [2.244, 2.448, 15.9], [9.827, 4.145, 22.733], [3.204, 4.147, 24.203], [0.769, 0.643, 24.252], [4.617, 8.141, 14.798], [3.167, 5.892, 22.245], [4.289, 6.073, 18.56], [8.417, 5.893, 22.247], [8.2, 5.957, 20.159], [8.427, 2.409, 22.247], [0.451, 9.393, 22.434], [7.096, 0.715, 20.056], [4.378, 7.634, 20.607], [1.918, 2.398, 23.825], [8.457, 7.646, 24.198], [9.562, 4.269, 20.432], [6.015, 7.653, 24.262], [5.616, 7.672, 18.943], [10.561, 0.56, 18.66], [1.883, 4.06, 20.461], [6.85, 5.993, 18.581], [4.58, 4.149, 22.732], [7.169, 2.401, 23.829], [5.696, 9.398, 22.441], [8.869, 2.39, 15.658], [9.62, 0.476, 20.583], [2.921, 5.671, 15.766], [1.453, 9.644, 19.151], [6.971, 4.326, 20.474], [1.287, 5.755, 18.648], [0.765, 7.646, 24.257], [5.505, 4.32, 18.816], [6.02, 0.649, 24.255], [9.832, 7.644, 22.73], [6.013, 4.149, 24.261], [8.21, 9.436, 20.136], [4.586, 0.651, 22.729], [3.205, 7.646, 24.2], [7.164, 5.898, 23.833], [5.701, 2.402, 22.44], [7.951, 2.619, 20.034], [5.693, 5.901, 22.446], [3.1, 9.258, 20.173], [3.174, 9.396, 22.244], [2.902, 5.786, 20.1], [0.414, 7.77, 19.029], [3.722, 1.056, 18.036], [1.917, 9.393, 23.825], [9.607, 7.596, 20.621], [8.426, 9.396, 22.245], [3.309, 2.468, 19.995], [0.763, 4.145, 24.259], [9.837, 0.645, 22.727], [7.167, 9.398, 23.827], [4.115, 0.548, 20.56], [1.896, 7.54, 20.382], [1.913, 5.893, 23.829], [9.273, 6.435, 18.292], [7.175, 3.096, 16.216], [0.301, 0.894, 14.018], [4.354, 0.869, 15.239], [7.064, 7.684, 20.404], [6.103, 7.37, 16.754], [6.808, 9.381, 18.532], [6.428, 3.775, 14.336], [10.756, 9.114, 15.337], [7.959, 6.799, 16.889], [1.041, 7.733, 17.062], [6.178, 1.332, 17.071], [4.373, 9.28, 18.599], [10.751, 2.492, 15.4], [10.591, 0.462, 16.649], [0.42, 4.062, 16.897], [5.167, 3.869, 16.557], [3.885, 2.23, 16.617], [5.614, 0.48, 18.654], [9.481, 9.252, 18.581], [9.5, 2.328, 18.723], [7.36, 3.499, 18.126], [7.595, 5.284, 15.934], [5.023, 5.959, 15.357], [2.322, 9.706, 15.761], [3.674, 9.684, 14.541], [1.187, 5.851, 16.438], [8.719, 8.128, 15.882], [0.316, 3.59, 14.096]]}, "run_times": ["melt and quench of 2 cells with the learned potential PET-MAD, 64 runs (171 atoms): 2,318 to 5,538 s each on 4 vCPUs (AMD EPYC, Intel Xeon).", "r²SCAN relaxation, 128 runs (171 atoms): 137 to 704 s each on 16 vCPUs (AMD EPYC, Intel Xeon).", "HSE06 single point, 4 runs (171 atoms): 494 to 1,164 s each on 16 vCPUs (AMD EPYC, Intel Xeon)."]}